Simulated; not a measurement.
{"formula": "K2(O2)Cl", "space_group": "I4/mmm", "property": "relaxed structure and formation energy", "method": {"name": "r²SCAN", "program": "dft", "known_error": "On oxides and halides in our tests, it missed measured formation enthalpies by 0.07 eV per atom and volumes by 1% on average. Its competing phases and elements may have used any of our builds. Put on one zero, their energies agreed within 0.13 meV per atom in nine of ten, but about one magnetic run in fifty ended in another state."}, "notes": ["A learned potential took the relaxation's first steps, and DFT finished it. No distortion of lower symmetry was looked for, except any that an order of spins or orbitals brings, so the crystal may be unstable against one.", "The hull is built from a list of measured and predicted phases of these elements, in the same method. Most of those were relaxed by a learned potential and then loosely by DFT, which in a few left the potential's cell as it was.", "The formation energy is relative to bcc K, Cl₂ molecules and O₂ molecules.", "Our list of phases has no other structure of this formula, so none was compared.", "Its gap is called direct or indirect in the zone of the magnetic cell, which is twice as large as the crystal's primitive cell and folds its bands.", "Where the moments lie on non-metals, the gap in r²SCAN can be far narrower than a hybrid functional's.", "r²SCAN can choose the wrong magnetic order, or give one to a crystal that really has none."], "caution": "Some of these results are doubtful; see the notes after them.", "values": {"formation_energy_eV_per_atom": -1.419, "energy_above_hull_meV_per_atom": 43, "cohesive_energy_eV_per_atom": 3.15, "band_gap_eV": 0.77, "gap_is_direct": true, "least_direct_gap_eV": 0.77, "density_g_per_cm3": 2.37, "volume_Å3_per_atom": 20.41, "magnetic_order": "antiferromagnetic", "kind_of_order_is_decided_in_this_method": false, "net_moment_μB_per_formula_unit": 0.0, "dimensions_of_bonding": 3, "is_polar": false, "nearest_neighbours_Å": {"O–O": 1.33, "K–O": 2.86, "K–Cl": 3.22}, "neighbours": {"K": "4 O at 2.86 Å and 4 Cl at 3.22 Å [distorted KO₄Cl₄ cube]", "Cl": "8 K at 3.22 Å", "O": "1 O at 1.33 Å and 4 K at 2.86 Å"}, "shortest_distances_of_other_pairs_Å": {"K–K": 3.61}, "lowest_mixture_of_other_formulas": [{"formula": "KO2", "space_group": "Immm", "share_of_atoms": 0.6, "formation_energy_eV_per_atom": -0.945, "structure_is_by_analogy": true}, {"formula": "KCl", "space_group": "Fm-3m", "share_of_atoms": 0.4, "formation_energy_eV_per_atom": -2.238, "structure_is_from": "the Materials Project"}], "energy_above_that_mixture_meV_per_atom": 43}, "structure": {"cell": {"a": 5.112, "c": 7.812}, "sites": [["K", "4d", 0, 0.5, 0.25], ["Cl", "2a", 0, 0, 0], ["O", "4e", 0, 0, 0.4146]], "relaxed_in": "r²SCAN", "before_relaxation": {"source": "a calculated one from the Alexandria database", "space_group": "I4/mmm", "cell": {"a": 5.219, "c": 7.928}, "sites": [["K", "4d", 0, 0.5, 0.25], ["Cl", "2a", 0, 0, 0], ["O", "4e", 0, 0, 0.4145]]}}, "notes_on_the_results": {"notes": ["The magnetic order is undecided, since the lowest states are too close to rank with confidence.", "The pattern of the opposed spins is in doubt, since the order that was lowest in rougher runs seems to lack a change of structure by which the ground state gained. The gap depends on the order: in r²SCAN and on the same k-points, another state, with a net moment of 1.0 μB per formula unit, has a gap that is 0.23 eV narrower.", "In its magnetic order, a distortion strains the crystal by up to 1.5%, which is averaged out in the structure that is given."]}, "run_times": {"relaxation_and_ground_state": ["The learned potential PET-MAD, first guess at the structure, which DFT may not use (5 atoms): 12 s on 4 vCPUs (Intel Xeon).", "r²SCAN single point, 11 runs: from 6 s (5 atoms, 200 k-points, light settings) to 17 s (20 atoms, 64 k-points, spin-polarised, light settings) on 4 vCPUs (Intel Xeon), summing to 1.9 min.", "r²SCAN single point, 3 runs (10 atoms, 256 k-points, spin-polarised): 11 to 14 s each on 16 vCPUs, summing to 37 s.", "r²SCAN relaxation, 2 runs (spin-polarised, 5 steps): 9 s (5 atoms, 432 k-points) and 13 s (10 atoms, 96 k-points) on 16 vCPUs (Intel Xeon).", "r²SCAN single point with band energies, 2 runs (10 atoms, 256 k-points, spin-polarised): 13 s (bands at 15 k-points) and 18 s (bands at 111 k-points) on 16 vCPUs.", "Together these used 32 vCPU-minutes."]}}